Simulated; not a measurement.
{"formula": "PbSe2O5", "space_group": "P2_1/c", "property": "electric field gradients and quadrupole couplings", "method": {"name": "r²SCAN", "program": "dft", "known_error": "In our tests on 74 crystals, 83 quadrupole couplings of various elements lay typically 10% from the measured ones, and within 25% four times in five, though small ones can be far off."}, "notes": ["The gradients are for atoms at rest. Vzz is the tensor's principal value of largest size. A coupling is the size of eQVzz/h, for the isotope's tabulated quadrupole moment Q (Stone, IAEA, INDC(NDS)-0833, 2021). A site's number counts its element's sites in the structure's order.", "Spin–orbit coupling is left out, which can move the gradients at and beside Pb. In our tests it moved some heavy elements' by next to nothing, and Bi's in Bi₂Se₃ by over half.", "We haven't compared a gradient at Pb with measurement, so the known error doesn't cover it.", "The remaining notes are on the crystal's structure and ground state.", "The gap in r²SCAN is typically 20 to 30% too narrow, by our tests.", "With spin–orbit coupling a gap in r²SCAN is usually too narrow, so it needn't be nearer the real one than the gap without."], "caution": "Some of these results are doubtful; see the notes after them.", "structure": {"cell": {"a": 4.594, "b": 9.542, "c": 12.576, "beta": 110.76}, "sites": [["Pb", "4e", 0.0373, 0.0422, 0.3467], ["Se", "4e", 0.3602, 0.6459, 0.5819], ["Se", "4e", 0.4048, 0.248, 0.6121], ["O", "4e", 0.2135, 0.7243, 0.8498], ["O", "4e", 0.2552, 0.0899, 0.556], ["O", "4e", 0.32, 0.16, 0.9751], ["O", "4e", 0.3846, 0.6928, 0.1359], ["O", "4e", 0.4549, 0.0448, 0.8071]], "relaxed_in": "r²SCAN", "starting_structure": "a measured one from the Crystallography Open Database"}, "values": {"sites": {"Pb": {"Vzz_1e21_V_per_m2": -10.1, "asymmetry": 0.45}, "Se1": {"Vzz_1e21_V_per_m2": -37.0, "asymmetry": 0.48}, "Se2": {"Vzz_1e21_V_per_m2": -38.6, "asymmetry": 0.46}, "O1": {"Vzz_1e21_V_per_m2": 13.9, "asymmetry": 0.19, "Vzz_axis": "towards a neighbouring Se", "isotope": "17O", "quadrupole_coupling_size_MHz": 8.59, "highest_NQR_line_MHz": 2.56}, "O2": {"Vzz_1e21_V_per_m2": 12.9, "asymmetry": 0.42, "Vzz_axis": "towards a neighbouring Se", "isotope": "17O", "quadrupole_coupling_size_MHz": 7.96, "highest_NQR_line_MHz": 2.31}, "O3": {"Vzz_1e21_V_per_m2": 13.5, "asymmetry": 0.9, "Vzz_axis": "at 31° to its shortest bond (to Se)", "isotope": "17O", "quadrupole_coupling_size_MHz": 8.34, "highest_NQR_line_MHz": 2.24}, "O4": {"Vzz_1e21_V_per_m2": 13.3, "asymmetry": 0.32, "Vzz_axis": "towards a neighbouring Se", "isotope": "17O", "quadrupole_coupling_size_MHz": 8.26, "highest_NQR_line_MHz": 2.43}, "O5": {"Vzz_1e21_V_per_m2": 14.1, "asymmetry": 0.26, "Vzz_axis": "towards a neighbouring Se", "isotope": "17O", "quadrupole_coupling_size_MHz": 8.7, "highest_NQR_line_MHz": 2.58}}}, "ground_state": {"method": "r²SCAN", "program": "dft", "energy_above_hull_meV_per_atom": 0, "magnetic_order": "none"}, "notes_on_the_results": {"notes": ["By Löwdin's projections, O1's p orbital along the axis of Vzz holds 1.39 electrons, and the two across it 1.78 each on average; O3's p orbital along the axis of Vzz holds 1.37 electrons, and the two across it 1.76 each on average; O5's p orbital along the axis of Vzz holds 1.39 electrons, and the two across it 1.79 each on average. These counts move charge from anions to cations, so they compare only between sites with like neighbours, and to about 0.03 electron. In our tests such counts followed large changes of a gradient, but not always those of about 10%.", "Where the asymmetry is near 1, Vzz's sign and axis say little.", "The remaining notes are on the crystal's structure and ground state.", "The ground state's band edges weren't searched for again with spin–orbit coupling, so its gap with that may be too wide."]}, "run_times": {"this_property": ["r²SCAN single point with electric field gradients (32 atoms, 72 k-points): 18 s on 16 vCPUs (AMD EPYC).", "r²SCAN single point (32 atoms, 72 k-points): 20 s on 16 vCPUs (AMD EPYC).", "Together these used 10 vCPU-minutes."]}}